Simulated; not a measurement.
{"formula": "LaNi9Ge2", "space_group": "I4_1/amd", "property": "optical response and colour of a metal", "method": {"name": "r²SCAN", "program": "dft", "known_error": "In our tests on 21 metals, its reflectance near 633 nm missed the measured one by 4 percentage points in the median, but by 19 to 28 in copper, TiN and AuAl₂, and in an earlier test by 38 in VN."}, "notes": ["The spectrum is that of independent particles, without local fields or spin–orbit coupling. The free electrons' damping isn't calculated, but taken as 0.1 eV. The transitions between bands are smeared by 0.1 eV, and their lifetimes, which would smooth peaks and dips, are left out.", "A reflectance is a flat surface's at normal incidence, and the colour is that of its mirror reflection in daylight. They and ε are means over polarisations. The film is free-standing and has that mean ε, and the sunlight is AM1.5G. The sphere is far smaller than the wavelength, and a value for a range is a mean over photon energy.", "r²SCAN misplaces the f levels of La, so the transitions from or to them are unreliable.", "The lowest plasmon is taken as the first energy at which ε₁ rises through zero with an ε₂ under 2, or under 5 if that zero is sharp. The strongest peak of energy loss can lie far higher. Over 8 eV ε₁ often grazes zero, so the plasmon can be many eV wide, and another zero could have counted. Its energy hasn't been tested against measurement."], "structure": {"origin_choice": 2, "cell": {"a": 9.899, "c": 6.258}, "sites": [["La", "4a", 0, 0.75, 0.125], ["Ni", "4b", 0, 0.25, 0.375], ["Ni", "32i", 0.1255, 0.0434, 0.1861], ["Ge", "8d", 0, 0, 0.5]], "relaxed_in": "r²SCAN", "starting_structure": "a guess, made by putting other elements into another crystal's structure, and relaxing or resizing it with learned potentials"}, "values": {"unscreened_plasma_energy_of_free_electrons_eV": 2.69, "least_unscreened_plasma_energy_over_polarisations_eV": 2.1, "polarisation_of_plasmon_and_onset": "along c", "lowest_plasmon_eV": 14.28, "interband_onset_eV": null, "reflectance_percent": {"450 nm": 58, "550 nm": 65, "633 nm": 67, "650 nm": 67}, "permittivity_at_633_nm": {"ε1": -12, "ε2": 23}, "interband_ε2": {"0.5 eV": 87, "0.75 eV": 74, "1 eV": 58, "1.25 eV": 46, "1.5 eV": 36, "2 eV": 21, "3 eV": 9.4, "5 eV": 7.0}, "plasmonic_quality_−ε1/ε2_at_633_nm": 0.52, "colour_CIELAB": {"L*": 84, "a*": -1, "b*": 5, "C*": 5}, "sunlight_absorbed_by_an_opaque_piece_percent": 34, "daylight_through_a_10_nm_film_percent": 23, "width_of_hyperbolic_range_eV": 0.0, "absorption_of_a_small_sphere_in_water_um2_per_um3": {"400 to 700 nm": 18, "700 to 1350 nm": 3.5}, "mean_interband_ε2_from_800_to_2500_nm": 59}, "ground_state": {"method": "r²SCAN", "program": "dft", "energy_above_hull_meV_per_atom": 8, "magnetic_order": "none"}, "notes_on_the_results": {"notes": ["The free electrons' plasma energy is 2.69 eV (2.1 across c and 3.6 along c). The plasmon is given for light polarised along c, where the crystal conducts best. That polarisation's ε₁ first rises through zero at 6.81 eV, but with an ε₂ of 3.8 that is too damped to count as a plasmon. With such a loss a zero counts only if its width is under a fifth of its energy, and this one's width is 2.32 eV. The lowest zero that is sharp, or has little loss, is the plasmon at 14.28 eV.", "For light polarised along c, the ε₂ of the transitions between bands is already over 1 at 0.3 eV, the lowest energy that is looked at, so no onset is given. A clear window, in which it stays under 1 just above the plasmon, is looked for only where the plasmon lies under 5 eV.", "At 633 nm, depending on the polarisation, it reflects 68% across c and 65% along c, a contrast of 2 points by the unrounded values.", "The absorption of a small sphere of it in water has no strong, clear peak between 0.5 and 5 eV, but rises to 66 μm² per μm³ by 5 eV. The sphere's plasmon needs ε₁ near −3.5 and a small ε₂.", "From 0.3 eV, the lowest energy that is looked at, to 0.99 eV, ε₁ is negative for one polarisation and positive for another, and that is the widest of several such stretches. But to count as hyperbolic it has to be larger in size than ε₂ in both, and no such range is 0.05 eV wide. Within that stretch it comes nearest at 0.55 eV, where ε is 23 + 85i across c and −29 + 98i along c."]}, "run_times": {"this_property": ["r²SCAN single point with independent-particle optics (24 atoms, 256 k-points, 128-point k-mesh for the optics, 414 bands, k·p interpolation between the k-points): 2.4 min on 16 vCPUs (AMD EPYC)."]}}